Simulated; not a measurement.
{"formula": "BaCu3Zn9", "space_group": "C2/m", "property": "Bader charges", "method": {"name": "r²SCAN, with Bader's analysis of the density", "program": "our DFT code", "known_error": "In our tests on over 100 crystals, our DFT code's and VASP's mean charges of an element differed by 0.01 e in the median, and by about 0.3 e at most, in perchlorates, where our DFT code's match a calculation with all the electrons."}, "notes": ["Sites are numbered by element in the order of the structure's list, and are given only where an element's atoms differ by 0.05 e or more.", "A Bader charge is not an oxidation state: in a salt it's usually smaller, and in an alloy it also counts how the atoms share the space.", "Our own script averages the atoms' charges, and gives any maximum of the density on a bond between two like atoms of a non-metal or metalloid to those atoms.", "Electrons between the atoms, as in an electride, count as an atom's unless the density has a maximum there."], "values": {"mean_charges_e": {"Ba": 1.12, "Cu": -0.26, "Zn": -0.04}, "charges_of_unlike_sites_e": {"Zn1": -0.09, "Zn2": -0.07, "Zn3": 0.01}, "mean_basin_volumes_Å3": {"Ba": 23.8, "Cu": 14.5, "Zn": 15.5}}, "structure": {"cell": {"a": 4.919, "b": 13.086, "c": 6.752, "beta": 108.32}, "sites": [["Ba", "2a", 0, 0, 0], ["Cu", "2c", 0, 0, 0.5], ["Cu", "4e", 0.25, 0.25, 0], ["Zn", "2d", 0, 0.5, 0.5], ["Zn", "8j", 0.1083, 0.3747, 0.2396], ["Zn", "8j", 0.1502, 0.1793, 0.3528]], "relaxed_in": "r²SCAN", "starting_structure": "a calculated one from the Alexandria database"}, "ground_state": {"method": "r²SCAN", "program": "our DFT code", "energy_above_hull_meV_per_atom": 99, "magnetic_order": "none"}, "run_times": {"this_property": ["Our DFT code, r²SCAN single point with Bader charges (13 atoms, 450 k-points): 39 s on 16 vCPUs (Intel Xeon)."]}}